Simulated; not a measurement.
{"formula": "Sr3Sc2O6", "space_group": "I4/mmm", "property": "point defect", "of": {"defect": "interstitial Sr"}, "method": {"name": "HSE06 supercell at one k-point, with the atoms held where r²SCAN left them after a search in PBEsol, and corrected for its size", "program": "VASP 6.6.1, with our DFT code for the band gap and the permittivities, and pydefect 0.10.1 for the correction"}, "notes": ["Charges from +2 to 0 were calculated, in a supercell of 99 atoms whose images lie 12.2 Å apart. There, at one mean-value k-point, away from Γ, VASP relaxed six defect structures with PBEsol, and then, with r²SCAN, the best at each charge that the defect held. A relaxation stops, often at its first step in the second functional, once it is predicted to gain under 4 meV more in the first or 8 meV in the second, and that gain is counted. One that runs out of steps may have up to 50 meV left. The size correction (after Kumagai and Oba) uses a static permittivity of 14 to 30 by axis.", "Only its likeliest places were calculated, so a lower one may have been missed. Only the nearest neighbours are listed, so longer bonds may be left out.", "The remaining notes are on the crystal's structure and ground state.", "The gap in r²SCAN is typically 20 to 30% too narrow, by our tests."], "caution": "Some of these results are doubtful; see the notes after them.", "structure": {"cell": {"a": 4.056, "c": 20.066}, "sites": [["Sr", "2a", 0, 0, 0], ["Sr", "4e", 0, 0, 0.1811], ["Sc", "4e", 0, 0, 0.3986], ["O", "4e", 0, 0, 0.3013], ["O", "8g", 0, 0.5, 0.0826]], "relaxed_in": "r²SCAN", "starting_structure": "a calculated one, made by putting other elements into a structure from the Materials Project or the Crystallography Open Database and relaxing it with the learned potential PET-OMat"}, "values": {"host_band_gap_eV": 4.04, "stable_charges": [2, 1, 0], "further_charges_may_be_stable": true, "transition_levels": [{"charges": "+2/+1", "above_valence_band_eV": 3.7, "below_conduction_band_eV": 0.35}, {"charges": "+1/0", "above_valence_band_eV": null, "below_conduction_band_eV": null}]}, "ground_state": {"method": "r²SCAN", "program": "our DFT code", "energy_above_hull_meV_per_atom": 35, "magnetic_order": "none"}, "notes_on_the_results": {"notes": ["VASP then ran HSE06 on two of the defect's structures and on the perfect cell, with the atoms held. Those are the states that were stable in r²SCAN or might become so, and the hybrid hasn't tested any other charge. The valence-band top is the perfect cell's highest level, moved by r²SCAN's step from its k-point to the true top, and the gap of 4.0 eV is HSE06's by our DFT code.", "As the Fermi level rises through the gap, the defect's charge goes from +2 to +1, then 0. (+2/+1) lies 3.70 eV above the valence-band top and 0.35 eV below the conduction-band bottom. (+1/0) isn't settled: at a charge of 0, a further electron may well be held like the one before it, but this method can't show by how much. It isn't known whether the defect can turn negative.", "Counting from the valence-band top, the study from r²SCAN's energies, in the same gap, has (+2/+1) at 3.52 eV; (+1/0) not settled. That study's energy at a charge of +1 isn't plain r²SCAN's, whose self-interaction tends to spread a carrier. The trapped electron's energy is taken from its orbital, as calculated in the same structure without that carrier. Not all of that study's levels are settled.", "At a charge of +2, it has 6 O at 2.51 Å and 4 Sr at 2.95 Å, and 2 O atoms have moved 0.9 Å towards it. At a charge of +1, with one unpaired electron and 53% of the atoms' spin on two Sc, it has 6 O at 2.47 to 2.53 Å and 4 Sr at 2.95 to 2.98 Å, and 2 O atoms have moved 0.8 to 0.9 Å towards it.", "With self-interaction taken out, the study in r²SCAN traps an electron 0.52 eV from the conduction-band bottom, at a charge of +1. Methods can differ by half an eV or more on such a carrier, even on one structure.", "HSE06 often makes so wide a gap too narrow, by a few tenths of an eV or, in the widest, by over 2 eV, so levels may lie further from one edge or both than is given, and one just inside the true gap may be missed."], "on_the_method": {"known_error": "This sort of defect wasn't checked systematically, but donors' levels deeper than 0.1 eV were 0.3 eV from measured ones on average, and anion vacancies' 0.5 eV."}}, "run_times": {"this_property": ["Our DFT code, r²SCAN single point (11 atoms, 64 k-points): 7 s on 4 vCPUs (AMD EPYC).", "Our DFT code, HSE06 single point with band energies (11 atoms, 49 k-points, bands at 2 k-points): 30 s on 16 vCPUs (AMD EPYC).", "Our DFT code, r²SCAN single point with band energies (11 atoms, 147 k-points, bands at 4 k-points): 10 s on 4 vCPUs (AMD EPYC).", "Our DFT code, r²SCAN DFPT Γ-point phonons, permittivity and Born charges with their ground state (11 atoms, 64 k-points, further k-points of its own for the field's response): 15 s on 16 vCPUs (AMD EPYC).", "pydefect, finite-size charge corrections, 10 runs: 2 to 5 s each on 4 vCPUs, summing to 31 s.", "Its runs, timed or not, include those on the perfect crystal, and the semilocal search for the defect's structures."]}}